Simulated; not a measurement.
{"formula": "Rb3Y2PuO6", "space_group": "C2/m", "property": "magnetic ground state among collinear orders", "method": {"name": "r²SCAN", "program": "dft", "known_error": "On compounds of Ce, Yb and the actinides in our tests, it told rightly whether a magnet has a net moment or is an antiferromagnet in 29 of 41, and gave moments to 30 of 43 that have no magnetic order."}, "notes": ["The moments are spins alone, and a site's is that within a sphere whose radius is about 0.4 of its atom's shortest bond.", "The values with spin–orbit coupling rest on a further run, with no atom moved and the spins started along c. All the others leave it out. A small change in an actinide's spin doesn't show that the coupling matters little.", "A partly filled 5f shell has several states in r²SCAN, and a calculation can end in one that is up to 0.1 eV per atom above the lowest, with another gap and another ranking of the magnetic orders.", "The moments on plutonium are the spins alone, without the orbital moment, which opposes the spin and is usually as large or larger. The real moments on plutonium, and their order, may be quite different, or they may vanish. With five 5f electrons plutonium's real moment is about 1 μB at most, and with six it is zero, so a larger spin here doesn't mean a larger real moment.", "r²SCAN puts the filled 5f levels of plutonium too high and the empty ones too low, so the real gap may be much wider than r²SCAN's, as it was by 1.5 to 2 eV in our tests of three dioxides.", "With spin–orbit coupling a gap in r²SCAN is usually too narrow, so it needn't be nearer the real one than the gap without."], "caution": "Some of these results are doubtful; see the notes after them.", "values": {"magnetic_order": "antiferromagnetic", "kind_of_order_is_decided_in_this_method": true, "net_moment_μB_per_formula_unit": 0.0, "site_moments_μB": {"Pu": [4.38, -4.38]}, "with_spin_orbit": {"sizes_of_spin_moments_μB": {"Pu": 4.21}}, "without_it_on_the_same_k_points": {"sizes_of_spin_moments_μB": {"Pu": 4.38}}, "list_of_orders": [{"order": "the ground state's order (spins opposed in none of the Pu–Pu pairs at 6.10 Å, all at 6.12 Å and none at 6.82 Å)", "energy_meV_per_magnetic_atom": -1.4}, {"order": "spins opposed in none of the Pu–Pu pairs at 6.10 Å, all at 6.12 Å and all at 6.82 Å", "energy_meV_per_magnetic_atom": -1.2}, {"order": "spins opposed in all of the Pu–Pu pairs at 6.10 Å, half at 6.12 Å and all at 6.82 Å", "energy_meV_per_magnetic_atom": -0.9}, {"order": "spins opposed in all of the Pu–Pu pairs at 6.10 Å, half at 6.12 Å and none at 6.82 Å", "energy_meV_per_magnetic_atom": -0.7}, {"order": "parallel spins", "energy_meV_per_magnetic_atom": 0}]}, "structure": {"cell": {"a": 6.098, "b": 10.614, "c": 6.816, "beta": 107.31}, "sites": [["Rb", "2a", 0, 0, 0], ["Rb", "4g", 0, 0.3331, 0], ["Y", "4h", 0, 0.1671, 0.5], ["Pu", "2d", 0, 0.5, 0.5], ["O", "4i", 0.2178, 0, 0.6766], ["O", "8j", 0.2291, 0.3287, 0.6772]], "relaxed_in": "r²SCAN", "starting_structure": "a calculated one from the Alexandria database"}, "ground_state": {"method": "r²SCAN", "program": "dft", "energy_above_hull_meV_per_atom": 11}, "notes_on_the_results": {"notes": ["By their coarse meshes of k-points, the list's energies can be several meV off.", "Spins are parallel out to 6.10 Å, and opposed in all of the Pu–Pu pairs at 6.12 Å and in none at 6.82 Å. The spins form alternating (010) layers, 5.3 Å apart. With its spins parallel, the net moment is 5.00 μB per formula unit, which counts the spin outside the spheres too.", "This is the lowest state found from six collinear starts. The list's distances and energies, per Pu, are from rougher runs with fewer k-points, on the structure relaxed from parallel spins. With the full k-points, and relaxed only where that promised a gain, this state lies 1.3 meV per Pu below parallel spins. Relaxing this order promised next to no gain, so its structure is the one to which the parallel start relaxed. The list leaves out further states, from +0.1 up."]}}